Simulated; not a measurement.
{"formula": "SrPdCu2Ga", "space_group": "Imm2", "property": "orbital make-up of the electronic states", "method": {"name": "r²SCAN, with Löwdin's projections of the states", "program": "our DFT code", "known_error": "In our tests on 61 crystals, our DFT code and VASP agreed within 0.05 eV on a centre and 1 point on a share nine times in ten, but another choice of orbitals often changes a share by 10 to 60% of itself, and typically moves a centre by 0.1 eV, or by 0.3 for an early metal's d and 0.7 for a metal's p."}, "notes": ["Our DFT code projects the states on free atoms' orbitals, made orthogonal by Löwdin's method, and our own script averages over energy, so counts and shares are approximate.", "A shell's centre is the mean energy of the middle 80% of its filled states, over all its element's atoms, and its marks are the means around their 10% and 90% points. Its count includes its share of the bonds, so a formally empty shell has one too.", "Energies are from the Fermi level, and states are counted down to −12 eV, or −17 for Ga 4s and Ga 4p. A shell may have gaps between its marks, so its centre is a mean and needn't be a level. Weight in a distant band can pull a mark far out, and the centre too.", "Densities of states are of both spins, and are converged to about 5%, except beside narrow peaks and in dips. Those at the Fermi level are averaged over about 0.1 eV, so beside a steep edge they take in its tail.", "The rest of the states lies in shells that aren't named, such as most elements' outer s, or in no orbital, as between the atoms. Most metals' empty p shells aren't projected on, so their neighbours' counts and shares take in part of that weight.", "The empty d shell of Sr is projected on for the shares, and not for the counts.", "The d shell of Sr is wide enough to take in part of the neighbours' states, so its weight at the Fermi level can be too high."], "structure": {"cell": {"a": 4.338, "b": 4.401, "c": 9.798}, "sites": [["Sr", "2a", 0, 0, 0], ["Pd", "2b", 0, 0.5, 0.2532], ["Cu", "2a", 0, 0, 0.381], ["Cu", "2b", 0, 0.5, 0.7502], ["Ga", "2a", 0, 0, 0.6315]], "relaxed_in": "r²SCAN", "starting_structure": "a calculated one from the Alexandria database"}, "values": {"filled_shells": {"Pd 4d": {"electrons_per_atom": 9.5, "centre_eV": -3.2, "lower_mark_eV": -4.4, "upper_mark_eV": -1.7}, "Cu 3d": {"electrons_per_atom": 9.8, "centre_eV": -2.94, "lower_mark_eV": -3.8, "upper_mark_eV": -2.0}, "Ga 4s": {"electrons_per_atom": 1.4, "centre_eV": -6.65, "lower_mark_eV": -8.0, "upper_mark_eV": -1.8}, "Ga 4p": {"electrons_per_atom": 2.7, "centre_eV": -2.6, "lower_mark_eV": -4.9, "upper_mark_eV": -0.4}}, "states_at_the_fermi_level_per_eV_per_atom": 0.51, "mean_states_per_eV_per_atom_in_ranges_from_the_fermi_level": {"−1.5 to 0 eV": 0.4, "−0.3 to 0 eV": 0.42, "0 to 0.3 eV": 0.51, "0 to 1.5 eV": 0.48}, "shares_at_the_fermi_level_percent": {"Ga 4p": 30, "Sr 4d": 22, "Pd 4d": 11, "Cu 3d": 9, "Ga 4s": 3, "the rest": 25}, "states_at_the_fermi_level_per_eV_per_atom_of_its_element": {"Sr 4d": 0.57, "Pd 4d": 0.29, "Cu 3d": 0.11, "Ga 4s": 0.085, "Ga 4p": 0.77}}, "ground_state": {"method": "r²SCAN", "program": "our DFT code", "energy_above_hull_meV_per_atom": 116, "magnetic_order": "none"}, "notes_on_the_results": {"notes": ["Within 1.5 eV of the Fermi level the density of states, per eV and atom and averaged over about 0.1 eV, is highest (0.52) at +0.20 eV. Within 1.5 eV of the Fermi level it is lowest (0.30) at −0.35 eV."]}, "run_times": {"this_property": ["Our DFT code, r²SCAN single point with density of states, 2 runs (5 atoms, 9×9×9 k-mesh, 17×17×17 k-mesh for the density of states): 30 to 36 s each on 16 vCPUs.", "Of these, the runs added for the analysis of the shells (methods run: r²SCAN) used 8.0 vCPU-minutes.", "Of these, the runs added for the analysis of the Fermi level (methods run: r²SCAN) used 9.6 vCPU-minutes.", "A calculation may also rest on runs that weren't added for it."]}}